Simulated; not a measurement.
{"formula": "AgBSe2", "space_group": "P-1", "property": "relaxed structure and formation energy", "method": {"name": "r²SCAN+rVV10", "program": "dft", "known_error": "On layered crystals in our tests, it missed measured formation enthalpies by 0.08 eV per atom and volumes by 1.9% on average. Its competing phases and elements may have used any of our builds. Put on one zero, their energies agreed within 0.13 meV per atom in nine of ten, but about one magnetic run in fifty ended in another state."}, "notes": ["A learned potential took the relaxation's first steps, and DFT finished it. No distortion of lower symmetry was looked for, except any that an order of spins or orbitals brings, so the crystal may be unstable against one.", "The hull is built from a list of measured and predicted phases of these elements, in the same method. Most of those were relaxed by a learned potential and then loosely by DFT, which in a few left the potential's cell as it was.", "In our tests the cohesive energies of 22 transition metals missed by 0.4 eV per atom on average, and a compound carries its elements' errors in proportion.", "A label such as Se1 counts that element's sites, in the structure's order.", "The formation energy is relative to fcc Ag, α-rhombohedral B and trigonal Se.", "r²SCAN+rVV10 puts Cu's and Ag's filled d levels too high, so such a compound's gap is typically 0.6 to 1.1 eV too narrow, and can close."], "structure": {"cell": {"a": 4.411, "b": 7.189, "c": 7.056, "alpha": 59.59, "beta": 85.59, "gamma": 88.16}, "sites": [["Ag", "2i", 0.245, 0.1204, 0.5056], ["B", "2i", 0.1033, 0.5802, 0.6024], ["Se", "2i", 0.1013, 0.7085, 0.2771], ["Se", "2i", 0.2682, 0.6894, 0.7714]], "relaxed_in": "r²SCAN+rVV10", "before_relaxation": {"source": "a calculated one from the Alexandria database", "space_group": "P-1", "cell": {"a": 4.586, "b": 7.336, "c": 7.468, "alpha": 61.42, "beta": 85.82, "gamma": 87.38}, "sites": [["Ag", "2i", 0.2438, 0.1229, 0.4959], ["B", "2i", 0.1038, 0.5865, 0.5896], ["Se", "2i", 0.0765, 0.6977, 0.2886], ["Se", "2i", 0.268, 0.7023, 0.7444]]}}, "values": {"formation_energy_eV_per_atom": -0.055, "energy_above_hull_meV_per_atom": 117, "cohesive_energy_eV_per_atom": 3.77, "band_gap_eV": 1.12, "gap_is_direct": true, "least_direct_gap_eV": 1.12, "density_g_per_cm3": 4.78, "volume_Å3_per_atom": 24.05, "magnetic_order": "none", "dimensions_of_bonding": 2, "is_polar": false, "nearest_neighbours_Å": {"B–Se": 1.92, "Ag–B": 2.42}, "neighbours": {"Ag": "1 B at 2.42 Å, 4 Se at 2.67 to 2.93 Å and 2 Ag at 2.82 and 2.84 Å", "B": "3 Se (1 at 1.92, 1 at 1.99 and 1 at 2.02 Å) and 1 Ag at 2.42 Å", "Se1": "2 B at 1.99 and 2.02 Å (77° apart) and 1 Ag at 2.76 Å", "Se2": "1 B at 1.92 Å and 3 Ag (1 at 2.67, 1 at 2.69 and 1 at 2.93 Å)"}, "lowest_mixture_of_other_formulas": [{"formula": "BSe", "space_group": "C2/m", "share_of_atoms": 0.5, "formation_energy_eV_per_atom": -0.238, "structure_is_from": "our own calculations"}, {"formula": "AgSe2", "space_group": "Pa-3", "share_of_atoms": 0.25, "formation_energy_eV_per_atom": -0.088, "structure_is_by_analogy": true}, {"formula": "Ag2Se", "space_group": "P2_12_12_1", "share_of_atoms": 0.25, "formation_energy_eV_per_atom": -0.125, "structure_is_from": "the Materials Project"}], "energy_above_that_mixture_meV_per_atom": 117}, "notes_on_the_results": {"notes": ["Through its 4 Se, Ag shares edges with 2 Ag and 1 B, and corners with 2 Ag (Ag–Se–Ag 104°) and 3 B. Through its 3 Se, B shares edges with 1 Ag and 1 B, and corners with 3 Ag.", "The strongest bonds, judged by their lengths, form layers, and the shortest contact between those is Se–Se at 3.66 Å.", "Another structure of this formula, one built by analogy with a form of CuBSe₂, in space group I-42d, lies 71 meV per atom below the crystal. That structure has a formation energy of −0.127 eV per atom and 18.8 Å³ per atom, and is listed with 8 atoms in its primitive cell. On its own mesh of k-points, that structure's gap is 2.0 eV in r²SCAN+rVV10.", "No moments survive from a start with parallel spins.", "The band gap is direct, at Γ."]}, "run_times": {"relaxation_and_ground_state": ["The learned potential PET-MAD, first guess at the structure, which DFT may not use (8 atoms): 16 s on 4 vCPUs (Intel Xeon).", "r²SCAN+rVV10 single point (8 atoms, 48 k-points, spin-polarised): 14 s on 4 vCPUs (AMD EPYC).", "r²SCAN+rVV10 relaxation, 2 runs (8 atoms): 14 s (48 k-points, 9 steps) and 21 s (210 k-points, 5 steps) on 16 vCPUs (AMD EPYC).", "r²SCAN+rVV10 single point with band energies (8 atoms, 60 k-points, bands at 178 k-points): 9 s on 16 vCPUs (AMD EPYC).", "r²SCAN+rVV10 single point with band energies (8 atoms, 60 k-points, bands at 22 k-points): 11 s on 4 vCPUs (AMD EPYC).", "Together these used 14 vCPU-minutes."]}}